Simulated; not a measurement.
{"formula": "Sr2Ag3Au2", "space_group": "C2/m", "property": "electric field gradients and quadrupole couplings", "method": {"name": "r²SCAN", "program": "dft", "known_error": "These runs use's own PAW data, which differ from the ground state's."}, "notes": ["The gradients are for atoms at rest. Vzz is the tensor's principal value of largest size. A coupling is the size of eQVzz/h, for the isotope's tabulated quadrupole moment Q (Stone, IAEA, INDC(NDS)-0833, 2021). A site's number counts its element's sites in the structure's order.", "Spin–orbit coupling is left out, which can move the gradients at and beside Au. In our tests it moved some heavy elements' by next to nothing, and Bi's in Bi₂Se₃ by over half."], "caution": "Some of these results are doubtful; see the notes after them.", "values": {"sites": {"Sr": {"Vzz_1e21_V_per_m2": 3.38, "asymmetry": 0.71, "isotope": "87Sr", "quadrupole_coupling_size_MHz": 24.9, "highest_NQR_line_MHz": 3.98}, "Ag1": {"Vzz_1e21_V_per_m2": 9.88, "asymmetry": 0.36}, "Ag2": {"Vzz_1e21_V_per_m2": 3.67, "asymmetry": 0.7}, "Au": {"Vzz_1e21_V_per_m2": 22.6, "asymmetry": 0.39, "Vzz_axis": "at 62° to its shortest bond (to Ag)", "isotope": "197Au", "quadrupole_coupling_size_MHz": 299, "highest_NQR_line_MHz": 153}}}, "structure": {"cell": {"a": 10.669, "b": 4.626, "c": 7.171, "beta": 109.7}, "sites": [["Sr", "4i", 0.3595, 0, 0.232], ["Ag", "2a", 0, 0, 0], ["Ag", "4i", 0.1092, 0, 0.4272], ["Au", "4i", 0.3482, 0, 0.7771]], "relaxed_in": "r²SCAN", "starting_structure": "a calculated one from the Alexandria database"}, "ground_state": {"method": "r²SCAN", "program": "dft", "energy_above_hull_meV_per_atom": 37, "magnetic_order": "none"}, "notes_on_the_results": {"notes": ["By Löwdin's projections in the DFT code, Au's d orbitals hold 9.74 electrons, and dxy + dx²−y² − (dxz + dyz)/2 − dz² is +0.01, with z along the axis of Vzz. These counts move charge from anions to cations, so they compare only between sites with like neighbours, and to about 0.03 electron. A positive imbalance makes Vzz more positive, but uneven p orbitals, which aren't counted, often outweigh it.", "The gradient at Au is less sure than the known error says. Those of linear gold(I) were 11 to 38% too small, and those of square-planar gold(III) up to 1.9 mm/s off, most of all where the measured one is near zero.", "At Sr, Ag1 and Ag2, a coarser mesh of k-points may change the gradient by up to a quarter, or by 0.04 × 10²¹ V/m² where it is small."]}, "run_times": {"this_property": ["r²SCAN single point with electric field gradients (7 atoms, 2,304 k-points): 28 s on 16 vCPUs (Intel Xeon).", "r²SCAN single point with electric field gradients on a coarser k-mesh as a check (7 atoms, 1,323 k-points): 64 s on 4 vCPUs (Intel Xeon).", "r²SCAN single point (7 atoms, 525 k-points): 32 s on 4 vCPUs (AMD EPYC).", "Together these used 14 vCPU-minutes."]}}